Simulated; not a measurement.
{"formula": "C3H3Cu3I3N3", "space_group": "Pnma", "property": "effective masses", "method": {"name": "r²SCAN+rVV10 without spin–orbit coupling or phonons, as the bare bands' conductivity masses, averaged over each edge's carriers at 300 K", "program": "The DFT code and BoltzTraP2 26.3.1"}, "notes": ["A carrier's mass is the harmonic mean over directions.", "The distance to the next band is the least at one k-point, among the states within 0.1 eV of the edge.", "Spin–orbit coupling on its heavy atoms can change the masses markedly.", "Coordinates of k are in the reciprocal axes of the conventional cell.", "The remaining notes are on the crystal's structure and ground state.", "r²SCAN binds monovalent Cu in halides too weakly against divalent Cu and the metal, by 0.3 to 0.5 eV for each Cu atom in our tests against measurement. So it makes the real CuCl, CuBr and CuI unstable, and halides with less Cu too stable.", "r²SCAN+rVV10 puts Cu's and Ag's filled d levels too high, so such a compound's gap is typically 0.6 to 1.1 eV too narrow, and can close."], "caution": "Some of these results are doubtful; see the notes after them.", "values": {"electron_mass_mₑ": 5.6, "electron_masses_by_direction_mₑ": {"along b": 3.3, "along a": 8.4, "along c": 9.2}, "electron_density_of_states_mass_mₑ": 6.0, "effective_density_of_conduction_states_at_300_K_per_cm3": 3.7e+20, "conduction_bottom_at": "near k = (0.4, 0, 0)", "distance_to_the_next_conduction_band_eV": 0.0, "hole_mass_mₑ": 3.3, "hole_masses_by_direction_mₑ": {"along a": 1.7, "along b": 5.8, "along c": 6.9}, "hole_density_of_states_mass_mₑ": 4.6, "effective_density_of_valence_states_at_300_K_per_cm3": 2.5e+20, "valence_top_at": "Γ", "distance_to_the_next_valence_band_eV": 0.0}, "structure": {"cell": {"a": 6.832, "b": 9.736, "c": 15.556}, "sites": [["Cu", "4c", 0.0295, 0.25, 0.0913], ["Cu", "8d", 0.0251, 0.0453, 0.3289], ["C", "4c", 0.4317, 0.25, 0.8506], ["C", "8d", 0.2443, 0.1337, 0.9459], ["N", "4c", 0.1784, 0.25, 0.9811], ["N", "8d", 0.1288, 0.629, 0.3808], ["H", "4c", 0.0368, 0.25, 0.7017], ["H", "8d", 0.1952, 0.037, 0.9729], ["I", "4c", 0.1542, 0.25, 0.4173], ["I", "8d", 0.1462, 0.0278, 0.1705]], "relaxed_in": "r²SCAN+rVV10", "starting_structure": "a measured one from the Crystallography Open Database"}, "ground_state": {"method": "r²SCAN+rVV10", "program": "dft", "energy_above_hull_meV_per_atom": 157, "magnetic_order": "none"}, "notes_on_the_results": {"notes": ["The gap of these bands, 0.94 eV, is well under HSE06's with spin–orbit coupling, 1.82, so their edges may be other states than the real ones, or have other shapes."], "on_the_method": {"known_error": "We have no test on bands as narrow as its electrons' and holes', whose masses depend strongly on the functional, and whose real carriers often hop as small polarons."}}, "run_times": {"this_property": ["r²SCAN+rVV10 single point with band energies, 6 runs (60 atoms, 24 k-points): from 23 s (bands at 2 k-points) to 5.3 min (bands at 320 k-points) on 16 vCPUs, summing to 14 min.", "BoltzTraP2, band interpolation and Boltzmann transport (60 atoms, 18 bands, 238 irreducible k-points): 3 s on 4 vCPUs (AMD EPYC).", "Together these used 3.6 vCPU-hours."]}}